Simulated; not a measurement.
{"formula": "NiAu6Zn5", "space_group": "Immm", "property": "optical response and colour of a metal", "method": {"name": "r²SCAN", "program": "dft", "known_error": "In our tests on 21 metals, its reflectance near 633 nm missed the measured one by 4 percentage points in the median, but by 19 to 28 in copper, TiN and AuAl₂, and in an earlier test by 38 in VN."}, "notes": ["The spectrum is that of independent particles, without local fields or spin–orbit coupling. The free electrons' damping isn't calculated, but taken as 0.1 eV. The transitions between bands are smeared by 0.1 eV, and their lifetimes, which would smooth peaks and dips, are left out.", "A reflectance is a flat surface's at normal incidence, and the colour is that of its mirror reflection in daylight. They and ε are means over polarisations. The film is free-standing and has that mean ε, and the sunlight is AM1.5G. The sphere is far smaller than the wavelength, and a value for a range is a mean over photon energy.", "r²SCAN puts the filled d bands of Au too high, so any transitions from them begin too low, in a true metal by some tenths of an eV.", "The lowest plasmon is taken as the first energy at which ε₁ rises through zero with an ε₂ under 2, or under 5 if that zero is sharp."], "structure": {"cell": {"a": 4.35, "b": 6.447, "c": 13.078}, "sites": [["Ni", "2a", 0, 0, 0], ["Au", "4h", 0, 0.2534, 0.5], ["Au", "8l", 0, 0.2476, 0.1653], ["Zn", "2d", 0.5, 0, 0.5], ["Zn", "4i", 0, 0, 0.3337], ["Zn", "4j", 0.5, 0, 0.1648]], "relaxed_in": "r²SCAN", "starting_structure": "a calculated one from the Alexandria database"}, "values": {"unscreened_plasma_energy_of_free_electrons_eV": 7.1, "least_unscreened_plasma_energy_over_polarisations_eV": 6.79, "polarisation_of_plasmon_and_onset": "none, as they are those of the mean ε", "lowest_plasmon_eV": null, "interband_onset_eV": null, "reflectance_percent": {"450 nm": 63, "550 nm": 73, "633 nm": 79, "650 nm": 79}, "permittivity_at_633_nm": {"ε1": -19, "ε2": 14}, "interband_ε2": {"0.5 eV": 79, "0.75 eV": 40, "1 eV": 34, "1.25 eV": 31, "1.5 eV": 24, "2 eV": 12, "3 eV": 8.3, "5 eV": 4.7}, "plasmonic_quality_−ε1/ε2_at_633_nm": 1.4, "colour_CIELAB": {"L*": 88, "a*": 1, "b*": 9, "C*": 9}, "sunlight_absorbed_by_an_opaque_piece_percent": 23, "daylight_through_a_10_nm_film_percent": 30, "width_of_hyperbolic_range_eV": 0.0, "absorption_of_a_small_sphere_in_water_um2_per_um3": {"400 to 700 nm": 19, "700 to 1350 nm": 2.5}, "mean_interband_ε2_from_800_to_2500_nm": 37}, "ground_state": {"method": "r²SCAN", "program": "dft", "energy_above_hull_meV_per_atom": 32, "magnetic_order": "none"}, "notes_on_the_results": {"notes": ["The free electrons' plasma energy is 7.10 eV (7.4 along a, 7.1 along b and 6.8 along c). The mean ε₁ first rises through zero at 7.07 eV, but with an ε₂ of 3.4 that is too damped to count as a plasmon. With such a loss a zero counts only if its width is under a fifth of its energy, and this one's width is more than that energy. The mean ε has no plasmon up to 23 eV.", "The mean ε₂ of the transitions between bands is already over 1 at 0.3 eV, the lowest energy that is looked at, so no onset is given.", "At 633 nm, depending on the polarisation, it reflects 76% along a, 79% along b and 81% along c, a contrast of 5 points.", "The absorption of a small sphere of it in water has no strong, clear peak between 0.5 and 5 eV, but rises to 99 μm² per μm³ by 5 eV. The sphere's plasmon needs ε₁ near −3.5 and a small ε₂.", "From 7.02 eV to 7.11 eV, ε₁ is negative for one polarisation and positive for another. But to count as hyperbolic it has to be larger in size than ε₂ in both, and no such range is 0.05 eV wide. Within that stretch it comes nearest at 7.06 eV, where ε is 0.03 + 3.4i along a, −0.01 + 3.3i along b and −0.03 + 3.4i along c."]}, "run_times": {"this_property": ["r²SCAN single point with independent-particle optics (12 atoms, 320 k-points, 160-point k-mesh for the optics, 160 bands, k·p interpolation between the k-points): 2.9 min on 4 vCPUs (AMD EPYC)."]}}